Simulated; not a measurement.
{"formula": "CoPt3", "space_group": "R-3m", "property": "magnetic ground state among collinear orders", "method": {"name": "r²SCAN", "program": "dft", "known_error": "On metals of V to Ni other than oxides and halides in our tests, it told rightly whether a magnet has a net moment or is an antiferromagnet in 82 of 96, made strong magnets' net moments 14% too large on average, and gave moments to 13 of 22 that have no magnetic order. Its competing phases and elements may have used one too. Put on one zero, their energies agreed within 0.13 meV per atom in nine of ten, but about one magnetic run in fifty ended in another state."}, "notes": ["The moments are spins alone, and a site's is that within a sphere whose radius is about 0.4 of its atom's shortest bond.", "A label such as Pt1 counts that element's sites, in the structure's order.", "The values with spin–orbit coupling rest on a further run, with no atom moved and the spins started along c. All the others leave it out.", "Moments that are too large can reverse the polarisation's sign, as they do in iron.", "r²SCAN puts the magnetic metals Cr, Fe and Co too low in energy beside many of their compounds, so one that has been made can seem unstable, most of all where that element is among its competing phases.", "In our tests r²SCAN made most magnetic metals' net moments too large, a few by over half. A weak moment can be several times too large, and even a large one may not be real."], "caution": "Some of these results are doubtful; see the notes after them.", "values": {"magnetic_order": "ferromagnetic", "kind_of_order_is_decided_in_this_method": true, "net_moment_μB_per_formula_unit": 3.01, "magnetisation_T": 0.61, "site_moments_μB": {"Co": 2.22, "Pt1": 0.22, "Pt2": 0.35}, "spin_polarisation_at_fermi_level_percent": -32, "with_spin_orbit": {"sizes_of_spin_moments_μB": {"Co": 2.19, "Pt": {"from": 0.17, "to": 0.32}}, "net_spin_moment_μB_per_formula_unit": 2.87}, "without_it_on_the_same_k_points": {"sizes_of_spin_moments_μB": {"Co": 2.22, "Pt": {"from": 0.22, "to": 0.35}}, "net_spin_moment_μB_per_formula_unit": 2.99}, "list_of_orders": [{"order": "parallel spins", "energy_meV_per_magnetic_atom": 0}, {"order": "spins opposed in none of the Co–Co pairs at 2.73 Å, none at 4.72 Å and all at 9.09 Å", "energy_meV_per_magnetic_atom": 7.6}, {"order": "spins opposed in 1/3 of the Co–Co pairs at 2.73 Å, 2/3 at 4.72 Å and 1/6 at 9.09 Å", "energy_meV_per_magnetic_atom": 144}, {"order": "spins opposed in 1/3 of the Co–Co pairs at 2.73 Å, 2/3 at 4.72 Å and 5/6 at 9.09 Å", "energy_meV_per_magnetic_atom": 151}]}, "measured": ["Measured on CoPt3 (Cu3Au type, Pm-3m): ordered moment 1.64 μB (for Co, atomically ordered).", "Measured on CoPt3 (Pm-3m): ordered moment 1.64 μB (for Co, polarized neutron diffraction).", "Measured on CoPt3 (L1_2 ordered, Pm-3m): ordered moment 1.64 μB (for Co, bulk, chemically ordered, polarized neutron scattering).", "Measured on CoPt3 (Pm-3m): saturation magnetisation 0.377 T.", "Measured on Co0.25Pt0.75 (Pm-3m): saturation moment per atom 0.61 μB."], "structure": {"cell": {"a": 2.726, "c": 26.912}, "sites": [["Co", "3a", 0, 0, 0], ["Pt", "3b", 0, 0, 0.5], ["Pt", "6c", 0, 0, 0.2563]], "relaxed_in": "r²SCAN", "starting_structure": "a calculated one from the Alexandria database"}, "ground_state": {"method": "r²SCAN", "program": "dft", "energy_above_hull_meV_per_atom": 54}, "notes_on_the_results": {"notes": ["By their coarse meshes of k-points, the list's energies can be several meV off.", "The polarisation is averaged over about 0.1 eV, and is negative since it favours the minority spin.", "The crystal lies 54 meV per atom above another structure of this formula, a measured one (COD 1524398) in space group Pm-3m.", "This is the lowest state found from nine collinear starts. The list's distances and energies, per Co, are from rougher runs with fewer k-points, on the structure relaxed from parallel spins. With the two compared states relaxed and with the full k-points, the best other state lies 6.6 meV per Co higher. The list leaves out further states, from +195 up."]}}